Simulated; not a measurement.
{"formula": "Sc2Cu5Zn12", "space_group": "R-3m", "property": "orbital make-up of the electronic states", "method": {"name": "r²SCAN, with Löwdin's projections of the states", "program": "our DFT code", "known_error": "In our tests on 61 crystals, our DFT code and VASP agreed within 0.05 eV on a centre and 1 point on a share nine times in ten, but another choice of orbitals often changes a share by 10 to 60% of itself, and typically moves a centre by 0.1 eV, or by 0.3 for an early metal's d and 0.7 for a metal's p."}, "notes": ["Our DFT code projects the states on free atoms' orbitals, made orthogonal by Löwdin's method, and our own script averages over energy, so counts and shares are approximate.", "A shell's centre is the mean energy of the middle 80% of its filled states, over all its element's atoms, and its marks are the means around their 10% and 90% points. Its count includes its share of the bonds, so a formally empty shell has one too.", "In our tests against measurement (in arXiv:1505.05245 and arXiv:2007.11150), r²SCAN put the d states of Zn and Cd 1.6 to 3.2 eV too high.", "Energies are from the Fermi level, and states are counted down to −12 eV, or −17 for Sc 3d and Zn 3d. A shell may have gaps between its marks, so its centre is a mean and needn't be a level. Weight in a distant band can pull a mark far out, and the centre too.", "Densities of states are of both spins, and are converged to about 5%, except beside narrow peaks and in dips. Those at the Fermi level are averaged over about 0.1 eV, so beside a steep edge they take in its tail.", "The d shell of Sc is wide enough to take in part of the neighbours' states, so its weight in the filled states and at the Fermi level can be too high."], "caution": "Some of these results are doubtful; see the notes after them.", "structure": {"cell": {"a": 8.597, "c": 12.652}, "sites": [["Sc", "6c", 0, 0, 0.3318], ["Cu", "6c", 0, 0, 0.1009], ["Cu", "9d", 0.5, 0, 0.5], ["Zn", "18f", 0.2949, 0, 0], ["Zn", "18h", 0.1665, 0.8335, 0.1822]], "relaxed_in": "r²SCAN", "starting_structure": "a calculated one from the Alexandria database"}, "values": {"filled_shells": {"Sc 3d": {"electrons_per_atom": 2.2, "centre_eV": -1.62, "lower_mark_eV": -5.7, "upper_mark_eV": -0.2}, "Cu 3d": {"electrons_per_atom": 9.8, "centre_eV": -3.33, "lower_mark_eV": -4.4, "upper_mark_eV": -2.3}, "Zn 3d": {"electrons_per_atom": 10.0, "centre_eV": -7.7, "lower_mark_eV": -8.3, "upper_mark_eV": -7.1}}, "states_at_the_fermi_level_per_eV_per_atom": 0.38, "mean_states_per_eV_per_atom_in_ranges_from_the_fermi_level": {"−1.5 to 0 eV": 0.38, "−0.3 to 0 eV": 0.31, "0 to 0.3 eV": 0.37, "0 to 1.5 eV": 0.31}, "shares_at_the_fermi_level_percent": {"Sc 3d": 37, "Cu 3d": 6, "Zn 3d": 2, "the rest": 55}, "states_at_the_fermi_level_per_eV_per_atom_of_its_element": {"Sc 3d": 1.34, "Cu 3d": 0.093, "Zn 3d": 0.01}}, "ground_state": {"method": "r²SCAN", "program": "our DFT code", "energy_above_hull_meV_per_atom": 3, "magnetic_order": "none"}, "notes_on_the_results": {"notes": ["Within 1.5 eV of the Fermi level the density of states, per eV and atom and averaged over about 0.1 eV, is highest (0.45) at −0.95 eV. Within 1.5 eV of the Fermi level it is lowest (0.25) at +0.90 eV.", "The rest of the states lies in shells that aren't named, such as most elements' outer s, or in no orbital, as between the atoms. At the Fermi level it is so large that the named shells are a poor description. Most metals' empty p shells aren't projected on, so their neighbours' counts and shares take in part of that weight."]}, "run_times": {"this_property": ["Our DFT code, r²SCAN single point with density of states (19 atoms, 6×6×6 k-mesh, 10×10×10 k-mesh for the density of states): 39 s on 16 vCPUs (AMD EPYC)."]}}